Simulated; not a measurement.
{"material": "amorphous SiO₂/largely crystalline HfO₂ with an oxide layer of 75% Bi and 25% La", "family": "dipole layers between amorphous silica and largely crystalline hafnia", "design": {"dopant": "La", "codopant": "Bi", "share": 75}, "added_cations_1e14_per_cm2": {"Bi": 5.44, "La": 1.81}, "method": "Learned potentials made this structure. NEP89 quenched the two films, and PET-MAD relaxed them, and then, with every mass set to 25 u, melted the middle of the stack at 5000 K, held it at 3200 K for 4.5 ps, cooled it to 1400 K in 9 ps and then to 100 K, and relaxed it. r²SCAN at 500 eV (PAW, Γ point, dipole correction) then relaxed it for up to 12 steps, towards 0.12 eV/Å. Atoms tagged 0 stayed where the potentials put them, and those tagged 2 moved as one body. The undoped stacks' and crystalline oxides' values were calculated beforehand in the DFT code, with the same PAW files. A threshold shift is the vacuum step of a blank, which is the same stack with a layer of HfO₂, less this stack's.", "check_against_measurements": "This method missed its check: for six elements, differences between mean shifts were 0.32 V off, where 0.25 was allowed and predicting no change gives 0.44. That supports a large change's direction, and not its size. The other quantities are unchecked. No measured shift was compared for Bi.", "limits": "There is no silicon channel, gate metal or fixed charge, and the layer was put at the interface by hand. The potentials have no explicit long-range electrostatics. PET-MAD's energies favour large dipoles more than r²SCAN's do, so it probably exaggerates differences between layers. The slab's free faces can set its gap. The melt's height is fixed by an assumed volume for each oxide, which the added thickness mostly repeats.", "note": "This is one small glass. Its step scatters from glass to glass by 0.6 to 1.2 V, depending on the layer, so only the mean of many is a prediction. A state's shares are as the DFT code divides it among the atoms, and another division would give other shares.", "zero_of_the_shifts": "The blank only adds HfO₂ to HfO₂, which should shift nothing, yet its vacuum step lies 0.26 ± 0.05 V from that of the stack with no layer, for an unknown cause. So the zero of these shifts is unsure by about that much, and those from the blank were mostly more negative than the measured ones.", "threshold_shift_of_all_cells_V": {"mean": -0.705, "standard_error": 0.06, "cells": 126, "mean_from_the_stack_with_no_layer": -0.448}, "r2SCAN": {"vacuum_step_hafnia_less_silica_eV": -1.609, "slab_gap_eV": 3.934, "highest_filled_state_shares": {"O": 0.93, "Si": 0.0, "Hf": 0.03, "La": 0.0, "Bi": 0.03}, "lowest_empty_state_shares": {"O": 0.43, "Si": 0.01, "Hf": 0.09, "La": 0.11, "Bi": 0.37}, "threshold_shift_V": -0.249, "largest_force_left_eV_per_angstrom": 0.109, "dopants": {"Bi": {"effective_coordination_number": 3.91, "oxygen_bond_angstrom": 2.218, "share_of_its_oxygens_on_Si": 0.38, "share_of_its_oxygens_on_Hf": 0.5}, "La": {"effective_coordination_number": 5.62, "oxygen_bond_angstrom": 2.493, "share_of_its_oxygens_on_Si": 0.23, "share_of_its_oxygens_on_Hf": 0.85}}, "Si_O_Si_bridges": 41, "oxygens_on_one_Si": 14, "O_O_bonds": 0}, "structure_from_the_learned_potentials": {"cell_angstrom": [10.5, 10.5, 30.0], "elements": "O O Si O Si O O O O O Si Si O O O O O O O Si O O Si O O O O O Si O O O O Si O Si O Si O O Si O O O Si O O O Si O Si Si Si Si Si O O O O O O O O O Si Si Si Si O Si O Si Hf O O O Hf Hf O O O O O O Hf Hf O O O O O O O O O O O O O O O Hf Hf O O Hf Hf O O Hf Hf O O O Hf O O Hf Hf Hf O Hf O O O O O Hf O O Hf Hf O Hf O O O O Hf Hf O O Hf Hf O O La O Bi Bi Bi O O O O O O Bi O O La O Bi Bi", "tags": "00010011011110000011101100110101000001010110010010111111110011111000000011221221212122212111122122222211211112222122112211212112221121111212111211111111111111111111", "positions_angstrom": [[3.497, 2.172, 6.443], [4.709, 10.22, 8.77], [0.591, 2.062, 8.805], [7.496, 2.618, 9.42], [2.102, 1.363, 6.453], [1.678, 7.81, 5.345], [0.946, 2.13, 10.389], [3.055, 3.401, 11.671], [9.574, 1.588, 8.461], [8.336, 0.556, 10.778], [6.876, 4.009, 9.901], [9.387, 5.074, 11.499], [5.536, 3.843, 10.791], [1.025, 2.388, 5.787], [9.637, 4.157, 6.536], [4.038, 8.484, 5.997], [7.383, 0.137, 8.412], [5.687, 0.768, 6.603], [4.797, 7.616, 10.982], [4.172, 4.515, 11.312], [10.262, 5.867, 10.365], [10.448, 8.305, 9.078], [4.671, 1.022, 9.754], [7.94, 4.804, 10.807], [1.365, 6.654, 7.725], [8.922, 6.267, 8.156], [8.433, 7.678, 10.613], [2.339, 7.815, 10.006], [2.509, 8.99, 6.103], [2.453, 5.534, 19.013], [2.26, 10.498, 5.578], [3.24, 1.038, 10.458], [4.19, 7.248, 8.374], [8.236, 1.189, 9.28], [9.948, 6.637, 5.81], [6.011, 10.142, 7.744], [7.526, 5.428, 6.116], [3.764, 7.027, 9.888], [5.747, 3.474, 6.518], [7.564, 2.15, 12.697], [4.978, 2.168, 7.057], [9.109, 6.174, 12.705], [9.952, 3.762, 12.188], [4.911, 2.234, 8.7], [9.001, 5.64, 6.664], [6.779, 7.182, 12.69], [5.216, 6.1, 6.478], [1.629, 1.094, 8.001], [2.264, 1.998, 11.353], [0.963, 3.523, 8.164], [5.171, 7.056, 12.486], [9.476, 7.035, 9.5], [0.583, 4.04, 16.376], [6.423, 2.753, 15.764], [8.309, 7.552, 12.253], [3.541, 5.455, 10.15], [4.595, 5.517, 12.543], [8.352, 10.099, 15.835], [6.573, 4.87, 8.57], [2.074, 9.091, 7.656], [10.156, 2.931, 17.113], [5.776, 1.056, 10.908], [2.032, 1.19, 12.719], [2.16, 3.708, 16.317], [7.106, 0.872, 11.846], [6.244, 4.941, 6.963], [4.938, 7.596, 7.005], [1.471, 7.997, 8.651], [6.199, 8.6, 7.278], [1.042, 6.544, 6.126], [1.518, 5.007, 5.843], [0.704, 3.779, 6.562], [9.829, 9.175, 20.483], [4.38, 5.381, 21.064], [6.31, 6.487, 22.84], [9.81, 3.964, 22.65], [6.044, 4.206, 20.552], [8.06, 5.371, 23.132], [8.056, 9.251, 24.586], [3.858, 10.27, 14.494], [6.31, 3.962, 22.648], [9.748, 4.014, 19.822], [2.81, 6.486, 22.842], [2.346, 8.788, 18.441], [4.559, 5.372, 23.132], [1.058, 0.124, 23.118], [8.063, 6.812, 24.652], [7.587, 5.533, 20.766], [9.809, 1.243, 22.832], [5.721, 5.218, 18.74], [6.66, 10.404, 18.628], [10.301, 4.304, 14.955], [1.292, 5.157, 21.088], [4.557, 9.252, 24.59], [4.56, 6.811, 24.655], [1.236, 10.273, 16.222], [6.307, 9.215, 22.636], [4.558, 3.998, 24.601], [9.81, 6.489, 22.83], [4.558, 1.556, 24.647], [9.81, 9.218, 22.634], [6.31, 7.961, 24.222], [7.149, 6.551, 18.984], [4.821, 0.101, 20.569], [2.81, 9.212, 22.636], [9.933, 9.756, 14.586], [8.541, 3.101, 18.318], [0.298, 7.442, 20.095], [8.162, 10.367, 21.097], [1.059, 5.372, 23.131], [9.81, 7.959, 24.217], [1.06, 3.998, 24.603], [1.059, 1.555, 24.649], [5.502, 7.758, 19.836], [2.81, 7.961, 24.223], [2.809, 1.238, 22.83], [8.938, 8.7, 13.195], [9.122, 2.858, 13.765], [9.81, 2.705, 24.23], [6.309, 2.704, 24.228], [6.891, 2.382, 17.268], [10.273, 2.288, 20.815], [8.058, 3.998, 24.604], [9.364, 1.56, 19.306], [2.808, 3.962, 22.647], [3.979, 0.889, 17.525], [0.671, 0.139, 20.959], [4.558, 0.122, 23.116], [1.055, 6.81, 24.652], [6.309, 1.239, 22.834], [5.199, 1.57, 19.074], [2.945, 3.902, 20.434], [8.059, 1.556, 24.65], [0.393, 5.623, 19.336], [4.585, 2.695, 20.787], [6.922, 2.667, 19.688], [8.377, 5.216, 17.961], [1.058, 9.25, 24.589], [8.183, 9.453, 17.672], [8.059, 0.125, 23.117], [7.464, 7.638, 17.183], [6.656, 10.12, 12.766], [6.432, 9.426, 20.449], [2.809, 2.704, 24.226], [3.916, 3.316, 18.586], [10.185, 8.019, 15.923], [8.867, 6.108, 15.82], [1.571, 2.51, 20.202], [3.542, 1.698, 15.583], [1.521, 0.253, 18.32], [5.947, 9.676, 14.642], [5.012, 3.59, 15.839], [1.29, 8.931, 13.981], [0.419, 5.493, 17.194], [9.943, 1.16, 14.107], [4.505, 7.99, 13.6], [7.649, 3.575, 15.071], [3.899, 4.898, 17.253], [5.811, 1.392, 15.062], [10.015, 9.656, 18.49], [3.166, 7.565, 20.303], [8.1, 8.289, 19.656], [2.829, 9.637, 12.752], [1.783, 8.242, 16.103]]}, "structure_after_r2SCAN": {"cell_angstrom": [10.5, 10.5, 30.0], "elements": "O O Si O Si O O O O O Si Si O O O O O O O Si O O Si O O O O O Si O O O O Si O Si O Si O O Si O O O Si O O O Si O Si Si Si Si Si O O O O O O O O O Si Si Si Si O Si O Si Hf O O O Hf Hf O O O O O O Hf Hf O O O O O O O O O O O O O O O Hf Hf O O Hf Hf O O Hf Hf O O O Hf O O Hf Hf Hf O Hf O O O O O Hf O O Hf Hf O Hf O O O O Hf Hf O O Hf Hf O O La O Bi Bi Bi O O O O O O Bi O O La O Bi Bi", "tags": "00010011011110000011101100110101000001010110010010111111110011111000000011221221212122212111122122222211211112222122112211212112221121111212111211111111111111111111", "positions_angstrom": [[3.497, 2.172, 6.443], [4.709, 10.22, 8.77], [0.591, 2.062, 8.805], [7.498, 2.614, 9.434], [2.102, 1.363, 6.453], [1.678, 7.81, 5.345], [0.928, 2.115, 10.388], [3.036, 3.38, 11.666], [9.574, 1.588, 8.461], [8.313, 0.511, 10.76], [6.86, 4.001, 9.899], [9.374, 5.054, 11.459], [5.521, 3.824, 10.784], [1.025, 2.388, 5.787], [9.637, 4.157, 6.536], [4.038, 8.484, 5.997], [7.383, 0.137, 8.412], [5.687, 0.768, 6.603], [4.798, 7.564, 10.966], [4.152, 4.488, 11.298], [10.261, 5.863, 10.348], [10.448, 8.305, 9.078], [4.645, 1.019, 9.737], [7.913, 4.822, 10.79], [1.365, 6.654, 7.725], [8.922, 6.267, 8.156], [8.409, 7.658, 10.584], [2.336, 7.791, 10.005], [2.509, 8.99, 6.103], [2.202, 5.47, 18.803], [2.26, 10.498, 5.578], [3.21, 1.034, 10.424], [4.19, 7.248, 8.374], [8.236, 1.189, 9.28], [9.948, 6.637, 5.81], [6.011, 10.142, 7.744], [7.526, 5.428, 6.116], [3.753, 6.993, 9.877], [5.747, 3.474, 6.518], [7.466, 2.102, 12.627], [4.978, 2.168, 7.057], [9.107, 6.148, 12.676], [9.906, 3.707, 12.093], [4.911, 2.234, 8.7], [9.001, 5.64, 6.664], [6.767, 7.079, 12.672], [5.216, 6.1, 6.478], [1.629, 1.094, 8.001], [2.249, 1.982, 11.339], [0.963, 3.523, 8.164], [5.16, 7.0, 12.467], [9.476, 7.032, 9.491], [0.397, 3.976, 16.2], [6.216, 2.729, 15.541], [8.274, 7.509, 12.216], [3.528, 5.419, 10.123], [4.55, 5.478, 12.539], [8.229, 10.111, 15.686], [6.573, 4.87, 8.57], [2.074, 9.091, 7.656], [9.954, 2.856, 16.9], [5.739, 1.024, 10.885], [2.047, 1.161, 12.703], [1.963, 3.611, 16.149], [7.056, 0.797, 11.807], [6.244, 4.941, 6.963], [4.938, 7.596, 7.005], [1.471, 7.997, 8.651], [6.199, 8.6, 7.278], [1.042, 6.544, 6.126], [1.518, 5.007, 5.843], [0.704, 3.779, 6.562], [9.575, 9.079, 20.264], [4.111, 5.307, 20.811], [6.041, 6.392, 22.592], [9.541, 3.869, 22.403], [5.776, 4.146, 20.292], [7.791, 5.276, 22.885], [7.786, 9.156, 24.338], [3.662, 10.092, 14.538], [6.041, 3.867, 22.401], [9.471, 3.929, 19.602], [2.54, 6.391, 22.594], [2.12, 8.773, 18.208], [4.29, 5.277, 22.884], [0.789, 0.029, 22.87], [7.794, 6.717, 24.405], [7.325, 5.466, 20.52], [9.54, 1.148, 22.584], [5.514, 5.166, 18.457], [6.385, 10.343, 18.413], [10.153, 4.279, 14.776], [1.017, 5.052, 20.852], [4.288, 9.157, 24.342], [4.29, 6.716, 24.408], [1.044, 10.265, 16.012], [6.038, 9.12, 22.389], [4.288, 3.903, 24.354], [9.54, 6.394, 22.583], [4.288, 1.461, 24.399], [9.541, 9.123, 22.387], [6.041, 7.866, 23.975], [6.941, 6.487, 18.73], [4.552, 0.009, 20.372], [2.54, 9.117, 22.388], [9.867, 9.769, 14.505], [8.299, 3.054, 18.065], [0.065, 7.366, 19.867], [7.9, 10.295, 20.855], [0.789, 5.277, 22.883], [9.541, 7.864, 23.97], [0.791, 3.903, 24.355], [0.79, 1.46, 24.401], [5.254, 7.686, 19.577], [2.54, 7.866, 23.976], [2.539, 1.144, 22.583], [8.854, 8.668, 13.155], [9.023, 2.825, 13.657], [9.54, 2.61, 23.983], [6.04, 2.61, 23.981], [6.662, 2.289, 17.034], [9.989, 2.204, 20.567], [7.789, 3.903, 24.357], [9.09, 1.49, 19.044], [2.538, 3.867, 22.4], [3.74, 0.852, 17.326], [0.417, 0.054, 20.714], [4.288, 0.028, 22.869], [0.785, 6.716, 24.405], [6.04, 1.144, 22.587], [4.955, 1.489, 18.866], [2.678, 3.814, 20.199], [7.79, 1.461, 24.403], [0.122, 5.542, 19.119], [4.33, 2.616, 20.576], [6.672, 2.614, 19.446], [8.204, 5.185, 17.739], [0.789, 9.156, 24.341], [7.956, 9.435, 17.493], [7.79, 0.03, 22.87], [7.279, 7.617, 16.949], [6.591, 10.044, 12.718], [6.161, 9.345, 20.217], [2.54, 2.61, 23.979], [3.726, 3.286, 18.386], [10.115, 7.981, 15.775], [8.753, 6.129, 15.579], [1.289, 2.438, 19.937], [3.33, 1.635, 15.372], [1.249, 0.231, 18.135], [5.826, 9.655, 14.596], [4.82, 3.583, 15.624], [1.169, 8.884, 13.78], [0.236, 5.42, 17.002], [9.895, 1.154, 13.97], [4.497, 7.94, 13.574], [7.488, 3.538, 14.918], [3.678, 4.845, 17.029], [5.595, 1.382, 14.808], [9.79, 9.606, 18.292], [2.923, 7.485, 20.057], [7.855, 8.23, 19.434], [2.773, 9.587, 12.671], [1.721, 8.24, 15.927]]}, "run_times": ["melt and quench of 2 cells with the learned potential PET-MAD, 64 runs (164 atoms): 2,636 to 8,797 s each on 4 vCPUs (AMD EPYC, Intel Xeon).", "r²SCAN relaxation, 127 runs (164 atoms): 116 to 1,249 s each on 16 vCPUs (AMD EPYC, Intel Xeon).", "HSE06 single point, 4 runs (164 atoms): 659 to 1,110 s each on 16 vCPUs (Intel Xeon)."]}